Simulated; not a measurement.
{"film": "amorphous SiO₂", "guest": "Ag", "charge": "0", "method": "Plane-wave PAW DFT in our DFT code, at Γ, in fixed periodic cells with one added atom of the guest. Many starts were proposed by a learned potential, and r²SCAN found every structure here, with a cutoff of 330 eV, coarse grids and a held total spin. Energies are single points at those structures, with a free spin and the program's search for lower electronic states, in r²SCAN, r²SCAN+rVV10 and PBEsol at 570 eV, and in HSE06 and DD-PBE0 at 510 eV. (The cutoffs are smooth, and the program's warnings quote their upper ends, 10% higher.) Another method may prefer another site, spin or path than r²SCAN's. DD-PBE0 is PBE0 with 1/ε∞ of exact exchange, here 0.47. A full shell with a wide gap was tested for a magnetic state only in r²SCAN. There is no spin–orbit coupling, and no thermal or zero-point term. A cell's highest filled and lowest empty Kohn–Sham levels are given where they lie at the guest, shifted for its images, which can put them outside the gap.", "cells": "The film is modelled by 6 periodic cells, with no surface, which were chosen from 12 for a low energy, a wide gap and few dangling bonds. First the learned potential PET-MAD-S 1.6 quenched them from the melt at a median rate of about 80 K/ps, with springs to keep hot anions from pairing. r²SCAN, in an earlier build of our DFT code, then aged each by keeping whichever of over 100 local disturbances lowered it, and r²SCAN+rVV10 relaxed it to zero stress. This record uses 4 of them.", "check_against_measurements": "This film and charge haven't been checked. In the method's main check, which it missed, singly charged ions' barriers in SiO₂ and As₂Se₃ were about a quarter too low. Six looser comparisons were from 56% too low to 31% too high, and four disputed or doubtful measurements were missed by factors of 2 to 9.", "known_errors": "Cells' barriers scatter by a median 21% of their mean. A missed chain leaves a barrier too high, and a missed site too low. Searched twice as hard from another seed, 11 barriers under 2.8 eV moved by a mean of 7% (37% at worst). Higher ones are usually too high: 11 moved by a mean of 12% (39% at worst), mostly downwards. The RPA, at r²SCAN's structures, differed from 113 full shells' barriers by a mean of 4%, and VASP's r²SCAN from 14 barriers by 1%. In cells four times as large, 9 barriers at charge +1 moved by a mean of 1.4%, and 3 other saddles weren't found again. Real films have rarer and deeper traps, and other defects, than a few small cells do.", "film_alone": {"atoms_in_a_cell": {"O": 72, "Si": 36}, "density_g_per_cm3": 2.24, "r²SCAN_permittivity_at_Γ_as_a_median_of_three_cells": {"static": 3.82, "optical": 2.14}, "gap_at_Γ_eV": {"r²SCAN": 6.39, "r²SCAN+rVV10": 6.27, "PBEsol": 5.66, "HSE06": 7.5, "DD-PBE0": 10.58}}, "definitions": "A cell's barrier is the highest top on the lowest chain of hops found that takes the guest from its lowest site to a site at least 10 Å away, and counts from the lowest site. The search, in r²SCAN, pulled the guest from the low sites in many directions, ran elastic bands between some of them, converged the saddles that mattered, and relaxed to both sides of each. The other methods were run only at the first site and r²SCAN's one or two highest tops, so they can miss their own highest. It's that atom's own barrier, with no field and no other defect. The charge is the whole cell's, and the barrier has no correction for its images. The film's strain energy is that of its atoms as they stand, with the guest taken away, over the untouched film. Its lasting change compares the last site with the first, each emptied and relaxed. Two of the film's atoms count as bonded up to 0.33 Å over their covalent radii's sum, unless both are Si, Ge, B or P and they share two or more N, O or C neighbours. A bond is listed as broken or made only if their distance also changes by over 0.5 Å, and a metal's contacts with metals, Si or Ge aren't listed.", "this_charge's_mean_energy_over_the_stablest_at_mid-gap_eV": {"r²SCAN": 0.95, "HSE06": 1.13}, "mean_barrier_eV": {"r²SCAN": 0.72, "r²SCAN+rVV10": 0.67, "PBEsol": 0.52, "HSE06": 0.91, "DD-PBE0": 0.96}, "methods_spread_percent_of_r²SCAN's": 61, "methods_agree_on_the_cells'_order": true, "rates": {"about": "log₁₀ of the rate a second of such a move, from each method's mean barrier, with an assumed prefactor of 10¹³ a second, no field, and the film and the charge unchanged. An error of 0.2 eV is 1.5 powers of ten at 400 °C.", "100 °C": {"r²SCAN": 3.3, "r²SCAN+rVV10": 4.0, "PBEsol": 6.0, "HSE06": 0.7, "DD-PBE0": 0.0, "r²SCAN's_slowest_and_fastest_cells": [0.2, 9.6]}, "400 °C": {"r²SCAN": 7.6, "r²SCAN+rVV10": 8.0, "PBEsol": 9.1, "HSE06": 6.2, "DD-PBE0": 5.8, "r²SCAN's_slowest_and_fastest_cells": [5.9, 11.1]}}, "by_cell": {"cell 1": {"search": "178 pulls and 5 bands met 23 sites and 8 converged saddles, in 4,159 force calls, of which the last 3,696 gained little or nothing.", "barrier_eV": {"r²SCAN": 0.93, "r²SCAN+rVV10": 0.87, "PBEsol": 0.67, "HSE06": 1.16, "DD-PBE0": 1.22}, "r²SCAN": {"lowest_site": {"film's_bonds_changed": "none", "neighbours_Å": "none (the nearest is O at 3.06)", "guest's_Bader_charge_e": 0.11, "cell's_moment_μB": 1.0, "guest's_Hirshfeld_moment_μB": 0.69, "highest_filled_level": {"over_the_film's_valence_edge_eV": 4.09, "share_on_the_guest": 0.69}, "lowest_empty_level": {"over_the_film's_valence_edge_eV": 5.09, "share_on_the_guest": 0.62}, "film's_strain_energy_eV": 0.0, "atoms_within_3.6_Å_of_the_guest_xyz": "O 2.19 2.06 -0.57; O -2.73 -0.56 -1.41; O 2.07 1.57 1.92; O 0.18 -2.74 1.88; O -2.64 1.07 2.14"}, "highest_top": {"distance_from_the_lowest_site_Å": 5.9, "film's_bonds_changed_since_then": "none", "neighbours_Å": "O 2.57, O 2.61", "guest's_Bader_charge_e": 0.14, "cell's_moment_μB": 1.0, "guest's_Hirshfeld_moment_μB": 0.52, "highest_filled_level": {"over_the_film's_valence_edge_eV": 4.62, "share_on_the_guest": 0.53}, "lowest_empty_level": {"over_the_film's_valence_edge_eV": 5.41, "share_on_the_guest": 0.46}, "film's_strain_energy_eV": 0.41, "atoms_within_3.6_Å_of_the_guest_xyz": "O 0.25 2.09 -1.47; O -0.85 -0.22 -2.46; O 0.13 -1.68 2.14; O 0.03 -2.89 -0.29; Si -0.68 -2.64 1.14; Si -0.66 1.38 -2.62; Si 1.33 -0.71 2.66; O 1.21 0.89 2.69; O -2.18 -2.04 0.95; O 0.72 2.90 0.99; Si 0.34 2.22 2.39; O 2.62 -1.00 1.72; O -1.23 1.75 2.54; Si 0.18 3.36 -0.46; O 2.31 -2.36 -1.36"}, "hops": [{"top_eV": 0.42, "neighbours_at_the_top_Å": "none (the nearest is O at 2.76)", "next_site_eV": 0.23, "neighbours_there_Å": "O 2.68", "guest_moves_Å": 5.2, "film's_largest_move_Å": 0.2}, {"top_eV": 0.93, "neighbours_at_the_top_Å": "O 2.57, O 2.61", "next_site_eV": 0.14, "neighbours_there_Å": "none (the nearest is O at 2.71)", "guest_moves_Å": 5.0, "film's_largest_move_Å": 0.2}, {"top_eV": 0.37, "neighbours_at_the_top_Å": "O 2.59, O 2.64", "next_site_eV": 0.0, "neighbours_there_Å": "none (the nearest is O at 3.06)", "guest_moves_Å": 5.9, "film's_largest_move_Å": 0.1}], "film's_bonds_changed_at_the_end": "none", "lasting_change_in_the_film_eV": 0.0}}, "cell 2": {"search": "183 pulls and 5 bands met 23 sites and 5 converged saddles, in 3,916 force calls, of which the last 3,621 gained little or nothing.", "barrier_eV": {"r²SCAN": 0.95, "r²SCAN+rVV10": 0.87, "PBEsol": 0.7, "HSE06": 1.22, "DD-PBE0": 1.24}, "r²SCAN": {"lowest_site": {"film's_bonds_changed": "none", "neighbours_Å": "none (the nearest is O at 3.48)", "guest's_Bader_charge_e": 0.09, "cell's_moment_μB": 1.0, "guest's_Hirshfeld_moment_μB": 0.76, "highest_filled_level": {"over_the_film's_valence_edge_eV": 3.6, "share_on_the_guest": 0.77}, "lowest_empty_level": {"over_the_film's_valence_edge_eV": 4.71, "share_on_the_guest": 0.7}, "film's_strain_energy_eV": 0.0, "atoms_within_3.6_Å_of_the_guest_xyz": "O 0.22 -0.92 -3.34; O 2.07 -2.25 1.70"}, "highest_top": {"distance_from_the_lowest_site_Å": 3.8, "film's_bonds_changed_since_then": "none", "neighbours_Å": "O 2.47, O 2.48, O 2.54", "guest's_Bader_charge_e": 0.17, "cell's_moment_μB": 1.0, "guest's_Hirshfeld_moment_μB": 0.5, "highest_filled_level": {"over_the_film's_valence_edge_eV": 4.78, "share_on_the_guest": 0.5}, "lowest_empty_level": {"over_the_film's_valence_edge_eV": 5.52, "share_on_the_guest": 0.41}, "film's_strain_energy_eV": 0.38, "atoms_within_3.6_Å_of_the_guest_xyz": "O -2.33 0.80 -0.04; O 0.80 -2.34 0.21; O 2.51 -0.38 0.16; Si -1.59 2.25 -0.23; O -0.64 2.76 0.97; O -0.79 2.44 -1.64; Si 2.38 -2.00 -0.03; O -1.63 -2.85 -0.85; O 2.56 2.20 -0.72; Si 3.31 1.02 0.12; Si -0.33 -3.46 -0.11"}, "hops": [{"top_eV": 0.95, "neighbours_at_the_top_Å": "O 2.47, O 2.48, O 2.54", "next_site_eV": 0.19, "neighbours_there_Å": "O 2.60", "guest_moves_Å": 6.2, "film's_largest_move_Å": 0.2, "lesser_sites_passed": 1}, {"top_eV": 0.42, "neighbours_at_the_top_Å": "O 2.57, O 2.71", "next_site_eV": 0.01, "neighbours_there_Å": "none (the nearest is O at 3.33)", "guest_moves_Å": 4.6, "film's_largest_move_Å": 0.2}], "film's_bonds_changed_at_the_end": "none", "lasting_change_in_the_film_eV": 0.0}}, "cell 3": {"search": "144 pulls and 5 bands met 23 sites and 4 converged saddles, in 3,714 force calls, until nothing was left to try.", "barrier_eV": {"r²SCAN": 0.74, "r²SCAN+rVV10": 0.73, "PBEsol": 0.52, "HSE06": 0.93, "DD-PBE0": 1.04}, "r²SCAN": {"lowest_site": {"film's_bonds_changed": "none", "neighbours_Å": "none (the nearest is O at 3.21)", "guest's_Bader_charge_e": 0.11, "cell's_moment_μB": 1.0, "guest's_Hirshfeld_moment_μB": 0.71, "highest_filled_level": {"over_the_film's_valence_edge_eV": 3.89, "share_on_the_guest": 0.71}, "lowest_empty_level": {"over_the_film's_valence_edge_eV": 4.92, "share_on_the_guest": 0.64}, "film's_strain_energy_eV": 0.0, "atoms_within_3.6_Å_of_the_guest_xyz": "O -1.44 1.06 -2.67; O 2.32 2.05 -0.88; O 1.06 -0.46 3.22; O -2.02 -0.14 2.88; O 3.50 -0.22 -0.54; O 2.64 -1.73 1.65"}, "highest_top": {"distance_from_the_lowest_site_Å": 3.3, "film's_bonds_changed_since_then": "none", "neighbours_Å": "O 2.37, Si 2.56, O 2.67", "guest's_Bader_charge_e": 0.24, "cell's_moment_μB": 1.0, "guest's_Hirshfeld_moment_μB": 0.45, "highest_filled_level": {"over_the_film's_valence_edge_eV": 3.87, "share_on_the_guest": 0.46}, "lowest_empty_level": {"over_the_film's_valence_edge_eV": 4.9, "share_on_the_guest": 0.46}, "film's_strain_energy_eV": 1.06, "atoms_within_3.6_Å_of_the_guest_xyz": "O -0.63 0.56 2.22; Si 1.18 -0.71 -2.15; O 0.34 -2.08 -1.64; O 1.90 0.75 -1.81; O 0.05 2.59 0.90; O -0.29 -2.05 2.27; Si -0.43 2.18 2.36; Si -0.37 -0.73 3.18; O 0.11 -0.27 -3.29"}, "hops": [{"top_eV": 0.74, "neighbours_at_the_top_Å": "O 2.37, Si 2.56, O 2.67", "next_site_eV": 0.03, "neighbours_there_Å": "none (the nearest is O at 3.06)", "guest_moves_Å": 6.2, "film's_largest_move_Å": 0.0}, {"top_eV": 0.23, "neighbours_at_the_top_Å": "O 2.64", "next_site_eV": 0.12, "neighbours_there_Å": "none (the nearest is O at 2.92)", "guest_moves_Å": 6.9, "film's_largest_move_Å": 0.1, "lesser_sites_passed": 1}, {"top_eV": 0.72, "neighbours_at_the_top_Å": "O 2.49, O 2.65", "next_site_eV": 0.1, "neighbours_there_Å": "none (the nearest is O at 2.90)", "guest_moves_Å": 4.8, "film's_largest_move_Å": 0.1}], "film's_bonds_changed_at_the_end": "none", "lasting_change_in_the_film_eV": 0.0}}, "cell 4": {"search": "191 pulls and 4 bands met 33 sites and 2 converged saddles, in 4,072 force calls, of which the last 3,592 gained little or nothing.", "barrier_eV": {"r²SCAN": 0.25, "r²SCAN+rVV10": 0.22, "PBEsol": 0.2, "HSE06": 0.35, "DD-PBE0": 0.34}, "r²SCAN": {"lowest_site": {"film's_bonds_changed": "none", "neighbours_Å": "none (the nearest is O at 3.11)", "guest's_Bader_charge_e": 0.1, "cell's_moment_μB": 1.0, "guest's_Hirshfeld_moment_μB": 0.72, "highest_filled_level": {"over_the_film's_valence_edge_eV": 3.96, "share_on_the_guest": 0.72}, "lowest_empty_level": {"over_the_film's_valence_edge_eV": 5.03, "share_on_the_guest": 0.65}, "film's_strain_energy_eV": 0.01, "atoms_within_3.6_Å_of_the_guest_xyz": "O -0.99 1.05 -2.76; O 1.73 2.70 -0.05; O -3.21 -0.49 0.32; O 3.45 0.55 -0.17; Si 2.94 1.89 0.65"}, "highest_top": {"distance_from_the_lowest_site_Å": 6.6, "film's_bonds_changed_since_then": "none", "neighbours_Å": "O 2.71", "guest's_Bader_charge_e": 0.12, "cell's_moment_μB": 1.0, "guest's_Hirshfeld_moment_μB": 0.63, "highest_filled_level": {"over_the_film's_valence_edge_eV": 4.4, "share_on_the_guest": 0.62}, "lowest_empty_level": {"over_the_film's_valence_edge_eV": 5.28, "share_on_the_guest": 0.54}, "film's_strain_energy_eV": 0.05, "atoms_within_3.6_Å_of_the_guest_xyz": "O 1.88 -1.03 -1.65; O -2.39 0.10 1.38; O -1.43 2.47 0.82; O 2.87 0.81 0.27; Si 3.13 -0.24 -0.96; Si -2.79 1.59 0.91; O -2.39 -2.34 0.59; Si -2.56 -1.42 1.90"}, "hops": [{"top_eV": 0.11, "top_is": "a site with next to no barrier beside it", "neighbours_at_the_top_Å": "O 2.64", "next_site_eV": 0.02, "neighbours_there_Å": "none (the nearest is O at 2.92)", "guest_moves_Å": 4.6, "film's_largest_move_Å": 0.2, "lesser_sites_passed": 1}, {"top_eV": 0.25, "neighbours_at_the_top_Å": "O 2.71", "next_site_eV": 0.0, "neighbours_there_Å": "none (the nearest is O at 3.11)", "guest_moves_Å": 10.9, "film's_largest_move_Å": 0.2, "lesser_sites_passed": 2}], "film's_bonds_changed_at_the_end": "none", "lasting_change_in_the_film_eV": 0.0}}}, "run_times": ["further relaxations at one charge, in r²SCAN at the searches' cutoff, in our DFT code, 4 runs (109 atoms): 67 to 72 s each on one H200.", "a stretch of the search for hops, in r²SCAN at the searches' cutoff, in our DFT code, 3 runs (109 atoms): 623 to 688 s each on one H200.", "single points in r²SCAN, with the search for lower states, in our DFT code, 8 runs (108 to 109 atoms): 79 to 468 s each on 8 vCPUs (AMD EPYC).", "single points in r²SCAN, then r²SCAN+rVV10, then PBEsol, with the search for lower states, in our DFT code, 10 runs (109 atoms): 114 to 203 s each on 8 vCPUs (AMD EPYC).", "single points in HSE06, then DD-PBE0, with the search for lower states, in our DFT code, 10 runs (109 atoms): 22 to 51 s each on one H200.", "relaxations of the film with the guest taken out, in r²SCAN at the searches' cutoff, in our DFT code, 4 runs (108 atoms): 36 to 72 s each on 4 vCPUs (AMD EPYC).", "a stretch of the search for hops, in r²SCAN at the searches' cutoff, in our DFT code (109 atoms): 713 s on one H100."]}